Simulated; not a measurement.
{"material": "amorphous Zr₅₄Ta₂₁Y₁₄Si₁₁", "family": "amorphous metals", "design": {"base": "Zr", "second": "Ta", "second_percent": 21, "third": "Si", "third_percent": 11, "fourth": "Y", "fourth_percent": 14}, "nominal_atomic_percent": {"Si": 11.0, "Ta": 21.0, "Y": 14.0, "Zr": 54.0}, "method": "One cell of this glass, which learned potentials quenched from the melt and DFT then relaxed. One cell's values scatter about the glass's. So fast a quench leaves more disorder than a real glass has, and the composition may really crystallise or unmix. VASP then calculated the cells in r²SCAN at one k-point, without spin. A cell counts as relaxed if no force is over 0.15 eV/Å. For the moduli, our DFT code relaxed the atoms of this cell further, to a tolerance of 0.01 eV/Å, in r²SCAN at one k-point, at VASP's volume and with spin treated as in VASP. Atoms moved by up to 0.34 Å, so the moduli are of a slightly different structure from the other values'. Our DFT code then relaxed the atoms again under each of six strains, at ±1%. A cell gives no moduli if an atom then moves by over 0.15 Å. One k-point is coarse for a metal, so a finer mesh could move the moduli either way. The moduli are Voigt's averages, an upper bound. Neighbours are counted within the mean of their solid-angle shells, and their means are over the atoms. The mean bond length averages each kind of bond's median. The formation energy is from the elements' crystals and molecules, whose runs had their own cutoff and k-meshes, with no correction.", "check_against_measurements": {"summary": "Against measurements on amorphous metals, this method's mean error, and its root-mean-square error in a change, were: density 3% high and 9% (31 cases); Young's modulus 9% low and 17% (58 cases, and 2 with no value). Over amorphous materials of all sorts, they were 1% high and 2% for 50 bond lengths, and 1% high and 13% for 53 coordination numbers. No formation energy or thermal conductivity was compared. Magnetisations were compared almost only for alloys rich in Fe, Co and Ni. The spins start parallel, so a dilute alloy can keep a moment here and really be no ferromagnet, as Co₄₅Y₅₅ did, with 0.12 T. Moduli for which DFT relaxed the atoms under strain, as here, weren't compared with measurements. In those that were, a learned potential proposed how the atoms shift, which relaxes them less fully, and so gives stiffer values. So this record's method is probably further below measured moduli, on average, than that comparison shows.", "properties": {"density": {"bar": "missed, with an error in a change of 9%, against a bar of 5.5% and 80% for predicting no change", "least_change_taken_as_resolved": "10%"}, "Young's modulus": {"bar": "unchecked", "least_change_taken_as_resolved": "22%"}}}, "atoms_in_the_cell": {"Si": 11, "Ta": 22, "Y": 14, "Zr": 55}, "density_g_per_cm3": 7.709, "youngs_modulus_gpa": 67.822, "mean_coordination": 12.0, "mean_bond_length_angstrom": 3.163, "formation_energy_ev_per_atom": -0.019, "bulk_modulus_gpa": 90.721, "shear_modulus_gpa": 24.655, "failures": [], "structure_from_the_learned_potential": {"cubic_cell_side_angstrom": 13.158, "positions_angstrom": {"Si": [[1.68, 2.27, 11.252], [12.942, 8.054, 1.363], [1.398, 2.568, 3.58], [5.895, 0.797, 9.094], [13.057, 6.296, 7.521], [6.16, 11.44, 12.437], [11.998, 12.08, 2.678], [5.35, 4.102, 4.385], [8.681, 10.213, 3.814], [10.268, 1.7, 5.472], [10.904, 4.464, 8.688]], "Ta": [[12.775, 10.7, 0.289], [12.28, 2.166, 11.59], [4.676, 12.427, 1.383], [5.808, 0.754, 11.87], [2.493, 10.208, 1.292], [2.101, 7.825, 7.081], [9.01, 3.487, 7.041], [6.025, 6.337, 0.296], [5.794, 3.558, 12.697], [8.336, 4.75, 12.273], [8.265, 1.97, 12.866], [11.672, 8.124, 12.214], [9.78, 12.657, 4.032], [6.019, 5.964, 10.901], [12.563, 10.05, 10.528], [3.954, 8.109, 12.397], [10.898, 5.36, 11.317], [1.32, 8.789, 12.258], [9.887, 2.828, 10.63], [0.548, 10.068, 3.016], [6.226, 1.566, 1.619], [9.045, 1.577, 2.428]], "Y": [[8.157, 12.016, 1.138], [5.59, 11.102, 9.414], [4.014, 2.989, 9.74], [8.255, 12.847, 10.597], [1.45, 13.091, 1.981], [2.5, 6.983, 1.623], [0.078, 0.172, 5.267], [2.863, 2.474, 6.301], [12.762, 7.586, 4.614], [12.645, 3.634, 6.139], [3.025, 5.118, 11.874], [7.008, 8.19, 8.224], [2.454, 5.152, 4.571], [12.781, 5.019, 2.74]], "Zr": [[4.186, 1.345, 3.695], [10.737, 9.628, 2.02], [2.402, 5.21, 7.954], [7.483, 5.542, 5.629], [7.533, 4.298, 2.072], [3.062, 8.48, 4.211], [6.587, 12.306, 3.702], [10.428, 6.011, 6.419], [5.402, 13.02, 6.478], [0.862, 12.73, 11.706], [7.795, 11.075, 6.435], [9.847, 10.324, 12.166], [7.175, 2.969, 10.044], [5.669, 5.284, 8.287], [9.667, 10.233, 9.129], [9.472, 8.69, 6.448], [6.471, 8.958, 11.653], [4.293, 9.892, 6.725], [10.595, 12.277, 6.928], [5.986, 2.915, 6.959], [9.153, 7.344, 3.795], [11.41, 10.436, 4.895], [1.299, 10.317, 5.897], [0.943, 1.579, 8.749], [11.242, 12.71, 10.524], [12.375, 9.03, 7.639], [5.585, 6.619, 3.078], [11.175, 1.746, 8.291], [3.536, 11.067, 12.014], [8.764, 7.497, 11.548], [4.67, 6.62, 6.041], [0.164, 4.232, 9.812], [11.019, 0.254, 0.396], [0.041, 11.982, 8.409], [7.419, 2.125, 4.667], [4.056, 3.947, 1.903], [2.693, 12.557, 7.034], [5.249, 9.626, 1.507], [2.155, 10.117, 9.247], [0.851, 7.234, 9.987], [9.949, 4.189, 4.038], [10.726, 3.538, 0.651], [8.562, 5.559, 9.216], [6.346, 8.976, 4.622], [3.98, 7.75, 9.435], [10.943, 7.363, 9.288], [3.519, 1.522, 13.087], [0.969, 2.947, 0.738], [0.053, 5.735, 12.815], [8.242, 0.758, 7.399], [11.879, 1.824, 3.054], [7.919, 8.522, 1.48], [3.558, 11.411, 4.007], [3.271, 0.054, 9.932], [10.22, 6.472, 1.07]]}}, "structure_relaxed_by_dft": {"cubic_cell_side_angstrom": 13.148, "positions_angstrom": {"Si": [[1.698, 2.15, 11.192], [12.98, 8.111, 1.419], [1.407, 2.559, 3.588], [5.936, 0.825, 9.153], [12.991, 6.249, 7.5], [6.092, 11.51, 12.442], [11.99, 12.121, 2.697], [5.583, 3.653, 3.942], [8.713, 10.24, 3.809], [10.328, 1.664, 5.616], [10.924, 4.503, 8.624]], "Ta": [[12.697, 10.72, 0.267], [12.259, 1.994, 11.42], [4.609, 12.547, 1.39], [5.786, 0.89, 11.944], [2.324, 10.153, 1.307], [2.093, 7.809, 7.156], [8.966, 3.497, 7.004], [6.146, 6.498, 0.222], [5.822, 3.686, 12.81], [8.346, 4.821, 12.241], [8.232, 2.029, 12.886], [11.664, 8.168, 12.225], [9.775, 12.71, 4.041], [6.01, 5.954, 10.778], [12.525, 9.982, 10.468], [3.885, 8.023, 12.463], [10.866, 5.441, 11.289], [1.312, 8.805, 12.208], [9.844, 2.904, 10.685], [0.542, 10.124, 3.136], [6.221, 1.658, 1.795], [9.004, 1.529, 2.336]], "Y": [[8.084, 12.001, 1.169], [5.725, 11.128, 9.438], [4.023, 2.975, 9.732], [8.261, 12.93, 10.697], [1.388, 13.14, 1.852], [2.451, 6.945, 1.749], [0.116, 0.145, 5.244], [2.698, 2.422, 6.448], [12.717, 7.56, 4.603], [12.632, 3.645, 6.162], [2.996, 5.096, 11.825], [7.074, 8.164, 8.291], [2.978, 5.074, 4.707], [12.888, 4.915, 2.821]], "Zr": [[4.109, 1.246, 3.836], [10.751, 9.671, 2.06], [2.378, 5.238, 7.983], [7.361, 5.361, 5.461], [7.706, 4.303, 2.032], [3.237, 8.482, 4.224], [6.503, 12.276, 3.694], [10.327, 6.027, 6.346], [5.447, 12.962, 6.542], [0.865, 12.542, 11.601], [7.824, 11.105, 6.408], [9.771, 10.303, 12.194], [7.124, 3.042, 10.071], [5.571, 5.225, 8.079], [9.664, 10.201, 9.076], [9.445, 8.692, 6.365], [6.392, 8.962, 11.712], [4.398, 9.984, 6.737], [10.642, 12.245, 6.993], [5.932, 2.775, 6.887], [8.907, 7.298, 3.742], [11.418, 10.492, 4.954], [1.4, 10.298, 5.995], [0.781, 1.436, 8.75], [11.207, 12.63, 10.506], [12.428, 8.998, 7.599], [5.521, 6.465, 2.994], [11.051, 1.777, 8.401], [3.514, 10.936, 12.036], [8.749, 7.509, 11.419], [4.886, 7.154, 6.169], [0.154, 4.198, 9.871], [10.983, 0.27, 0.41], [0.113, 11.886, 8.41], [7.566, 1.916, 4.708], [3.78, 3.862, 1.891], [2.714, 12.576, 6.941], [5.102, 9.584, 1.545], [2.201, 10.148, 9.295], [0.789, 7.202, 9.937], [9.988, 4.178, 4.104], [10.789, 3.556, 0.607], [8.521, 5.514, 9.118], [6.315, 9.126, 4.411], [3.992, 7.753, 9.435], [10.901, 7.375, 9.245], [3.519, 1.632, 13.115], [0.823, 2.986, 0.573], [0.104, 5.875, 12.829], [8.28, 0.727, 7.503], [11.839, 1.817, 3.107], [7.976, 8.588, 1.364], [3.528, 11.344, 3.887], [3.342, 0.045, 9.927], [10.224, 6.489, 1.04]]}}, "run_times": ["tight r²SCAN relaxation in our DFT code, 6 runs (98 to 102 atoms): 35 to 88 s each on 16 vCPUs (AMD EPYC).", "r²SCAN relaxations in our DFT code at a strain of each sign, 27 runs (98 to 102 atoms): 76 to 233 s each on 16 vCPUs (AMD EPYC, Intel Xeon)."]}